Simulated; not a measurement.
{"formula": "RhVO4", "space_group": "Pnc2", "property": "elastic stiffness", "method": {"name": "r²SCAN, from the stresses under strains of about 1% with the atoms relaxed, at 0 K", "program": "dft", "known_error": "In our tests of r²SCAN on semiconductors and insulators without moments, the bulk modulus was typically 6% from the measured one (167 crystals), and the shear modulus 4%, mostly too high (57). The strained cells have tetrahedra with Blöchl's correction."}, "notes": ["The constants are the independent ones, in Voigt's notation, with x along a and y in the plane of a and b.", "The first three moduli are a polycrystal's, as Hill's means of Reuss's and Voigt's bounds, and they give the sound speeds and the Debye temperature. The hydrostatic bulk modulus is a single crystal's, in the limit of zero pressure. The minimum conductivity is Cahill's estimate of what vibrations alone would carry in the same solid fully disordered, at high temperature, and isn't the crystal's.", "An elastically stable crystal can still have unstable vibrations."], "caution": "The crystal's structure or ground state is in some doubt; see the notes after the results.", "values": {"bulk_modulus_GPa": 218, "shear_modulus_GPa": 88.5, "young_modulus_GPa": 234, "poisson_ratio": 0.32, "elastically_stable": true, "elastic_constants_GPa": {"C11": 439, "C12": 184, "C13": 173, "C22": 273, "C23": 158, "C33": 277, "C44": 70.7, "C55": 100, "C66": 135}, "density_g_per_cm3": 6.01, "hydrostatic_bulk_modulus_GPa": 211, "bulk_modulus_bounds_GPa": [211, 224], "shear_modulus_bounds_GPa": [84.3, 92.8], "universal_anisotropy_index": 0.57, "bulk_over_shear_modulus": 2.46, "young_moduli_along_x_y_z_GPa": [292, 161, 171], "linear_compressibilities_along_x_y_z_per_TPa": [0.6, 2.07, 2.06], "longitudinal_sound_speed_km_per_s": 7.48, "transverse_sound_speed_km_per_s": 3.84, "mean_sound_speed_km_per_s": 4.3, "debye_temperature_K": 593, "minimum_lattice_thermal_conductivity_W_per_m_K": 1.8}, "structure": {"cell": {"a": 4.894, "b": 4.381, "c": 5.618}, "sites": [["Rh", "2a", 0, 0, 0], ["V", "2b", 0.5, 0, 0.3339], ["O", "4c", 0.1913, 0.2243, 0.2587], ["O", "4c", 0.3425, 0.7425, 0.5223]], "relaxed_in": "r²SCAN", "starting_structure": "a calculated one from the Alexandria database"}, "ground_state": {"method": "r²SCAN", "program": "dft", "energy_above_hull_meV_per_atom": 12, "magnetic_order": "none"}, "notes_on_the_results": {"notes": ["The remaining notes are on the crystal's structure and ground state.", "The crystal lies 12 meV per atom above another structure of this formula, one from our own calculations in space group Cmcm.", "In r²SCAN, a gap as narrow as this crystal's is often half the real one, or less."]}, "run_times": {"this_property": ["r²SCAN relaxation in a fixed cell for the elastic constants, 6 runs (12 atoms, 2,688 k-points): from 35 s to 74 s (both of those: 7 steps) on 16 vCPUs, summing to 5.5 min."]}}